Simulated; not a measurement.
{"formula": "InSiS3", "space_group": "C2/m", "property": "point defect", "of": {"defect": "S vacancy", "site": ["S", "4i", 0.4303, 0, 0.7359]}, "method": {"name": "HSE06 supercell at one k-point, with the atoms held where r²SCAN+rVV10 left them after a search in PBEsol, and corrected for its size", "program": "VASP 6.6.1, with our DFT code for the band gap and the permittivities, and pydefect 0.10.1 for the correction", "known_error": "Seven anion vacancies' levels were 0.5 eV from measured ones on average."}, "notes": ["Only the nearest neighbours are listed, so longer bonds may be left out.", "The remaining notes are on the crystal's structure and ground state.", "The gap in r²SCAN+rVV10 is typically 20 to 30% too narrow, by our tests."], "caution": "Some of these results are doubtful; see the notes after them.", "values": {"host_band_gap_eV": 2.29, "stable_charges": null, "transition_levels": [{"charges": "+2/0", "above_valence_band_eV": null, "below_conduction_band_eV": null}, {"charges": "0/-1", "above_valence_band_eV": 1.69, "below_conduction_band_eV": 0.6}, {"charges": "-1/-2", "above_valence_band_eV": 1.94, "below_conduction_band_eV": 0.35}]}, "structure": {"cell": {"a": 11.987, "b": 3.532, "c": 10.344, "beta": 91.49}, "sites": [["In", "4i", 0.0937, 0, 0.082], ["Si", "4i", 0.3942, 0, 0.2956], ["S", "4i", 0.1464, 0, 0.5897], ["S", "4i", 0.3091, 0, 0.1141], ["S", "4i", 0.4303, 0, 0.7359]], "relaxed_in": "r²SCAN+rVV10", "starting_structure": "a calculated one from the Alexandria database"}, "ground_state": {"method": "r²SCAN+rVV10", "program": "our DFT code", "energy_above_hull_meV_per_atom": 61, "magnetic_order": "none"}, "notes_on_the_results": {"notes": ["Charges from +2 to −2 were calculated, in a supercell of 50 atoms whose images lie 10.3 Å apart. There, at one mean-value k-point, away from Γ, VASP relaxed eleven defect structures with PBEsol, and then, with r²SCAN+rVV10, the best at each charge that the defect held. A relaxation stops, often at its first step in the second functional, once it is predicted to gain under 4 meV more in the first or 8 meV in the second, and that gain is counted. One that runs out of steps may have up to 50 meV left. The size correction (after Kumagai and Oba) uses a static permittivity of 7.3 to 14.6 by axis. Of three sites it is on the one that is lowest at a charge of 0, by 0.04 and 1.06 eV in PBEsol. Its other charges were started only there, and on another site its levels may differ.", "VASP then ran HSE06 on five of the defect's structures and on the perfect cell, with the atoms held. Those are the states that were stable in r²SCAN or might become so, and the hybrid hasn't tested any other charge. The valence-band top is the perfect cell's highest level, moved by r²SCAN's step from its k-point to the true top, and the gap of 2.3 eV is HSE06's by our DFT code.", "The study in r²SCAN has these doubts. At a charge of +2, but for the move of the valence-band top to HSE06's, holes are bound hardly more deeply than in the perfect crystal, if at all, and may lie on the host. So that charge isn't counted. Whether a charge more positive than 0 is stable isn't known, since that turns on an energy that this method can't give. The hybrid ran only on its structures, so a level beside a charge of +2 isn't settled here either.", "As the Fermi level rises through the gap, the defect's charge seems to go from +2 to 0, then −1, then −2. (+2/0) isn't settled, and came out 0.59 eV above the valence-band top and 1.70 eV below the conduction-band bottom. It takes more than one electron at once (negative U), and there the charge +1 lies 0.26 eV higher. (0/−1) lies 1.69 eV above the valence-band top and 0.60 eV below the conduction-band bottom. (−1/−2) lies 1.94 eV above the valence-band top and 0.35 eV below the conduction-band bottom.", "Counting from the valence-band top, the study from r²SCAN+rVV10's energies, in the same gap, has (+2/0) at 0.54 eV; (0/−1) at 1.59 eV; (−1/−2) at 1.91 eV. Not all of that study's levels are settled.", "At a charge of 0, one In atom nearby moves 1.0 Å towards the site, and then has 2 S at 2.57 to 2.64 Å, 1 Si at 2.78 Å and 1 In at 2.89 Å. At a charge of −1, with one unpaired electron and 55% of the atoms' spin on one Si, three In and one S, one In atom nearby moves 1.2 Å towards the site, and then has 2 S at 2.60 to 2.74 Å, 1 Si at 2.79 Å and 2 In at 2.93 Å. At a charge of −2, its nearest Si (at first 2.14 Å away) moves about 0.15 Å inwards, and its 2 nearest In (at first 2.60 Å away) move about 0.5 Å inwards. At a charge of +2, its nearest Si (at first 2.14 Å away) moves about 0.7 Å outwards, and its 2 nearest In (at first 2.60 Å away) move about 0.4 Å outwards.", "The remaining notes are on the crystal's structure and ground state.", "The crystal lies 61 meV per atom above another structure of this formula, one built by analogy with a form of InSiTe₃, in space group P-31m."]}, "run_times": {"this_property": ["Our DFT code, r²SCAN single point, 2 runs (10 atoms): 8 s (60 k-points) and 14 s (192 k-points) on 4 vCPUs (AMD EPYC).", "Our DFT code, r²SCAN single point with band energies (10 atoms, 60 k-points, bands at 105 k-points): 8 s on 16 vCPUs (AMD EPYC).", "Our DFT code, r²SCAN single point with band energies, 2 runs (10 atoms, 60 k-points): 9 s (bands at 44 k-points) and 11 s (bands at 33 k-points) on 4 vCPUs (AMD EPYC).", "Our DFT code, HSE06 single point with band energies (10 atoms, 60 k-points, bands at 6 k-points): 86 s on 16 vCPUs (AMD EPYC).", "Our DFT code, r²SCAN single point with band energies (10 atoms, 96 k-points, bands at 4 k-points): 14 s on 4 vCPUs (Intel Xeon).", "Our DFT code, r²SCAN DFPT Γ-point phonons, permittivity and Born charges with their ground state (10 atoms, 80 k-points, further k-points of its own for the field's response): 22 s on 16 vCPUs (AMD EPYC).", "pydefect, finite-size charge corrections, 16 runs: 2 s each on 4 vCPUs, summing to 32 s.", "Its runs, timed or not, include those on the perfect crystal, and the semilocal search for the defect's structures."]}}